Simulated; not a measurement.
{"formula": "Mg2Ag4ZnGa2", "space_group": "C2/m", "property": "plasma frequency and Fermi velocity", "method": {"name": "r²SCAN", "program": "The DFT code and BoltzTraP2 26.3.1", "known_error": "In our tests on 28 metals, its plasma frequencies missed the measured ones by 13% in the median and were mostly too high, most of all in the magnets Fe and FeSn, at 1.7 and 2.6 times the measured."}, "notes": ["BoltzTraP2 interpolated the bands from 2570 irreducible k-points. The sums over the Fermi surface are at 300 K, without spin–orbit coupling. The plasma frequency is Drude's, unscreened. All electrons are taken to have one mean free path λ, which isn't calculated. Correlations that make electrons heavier are left out."], "values": {"plasma_frequency_eV": 6.45, "rms_fermi_velocity_1e5_m_per_s": 10.3, "resistivity_times_mean_free_path_1e-16_ohm_m2": 13.1, "lowest_plasma_frequency_eV": 6.15, "highest_plasma_frequency_eV": 6.71, "resistivity_times_mean_free_path_along_best_axis_1e-16_ohm_m2": 11.8, "resistivity_times_mean_free_path_along_worst_axis_1e-16_ohm_m2": 14.8}, "structure": {"cell": {"a": 14.368, "b": 3.156, "c": 7.552, "beta": 115.26}, "sites": [["Mg", "4i", 0.1326, 0, 0.6498], ["Ag", "4i", 0.1913, 0, 0.3269], ["Ag", "4i", 0.4809, 0, 0.6892], ["Zn", "2a", 0, 0, 0], ["Ga", "4i", 0.3312, 0, 0.9923]], "relaxed_in": "r²SCAN", "starting_structure": "a calculated one from the Alexandria database"}, "ground_state": {"method": "r²SCAN", "program": "dft", "energy_above_hull_meV_per_atom": 43, "magnetic_order": "none"}, "notes_on_the_results": {"notes": ["The plasma frequency is 6.71 eV at 15° from [10−1], 6.48 along b and 6.15 at 22° from [101], with a root mean square of 6.45. On their own k-mesh, these sums have 0.26 states per eV and atom at the Fermi level.", "The resistivity times λ is 11.8 × 10⁻¹⁶ Ω m² at 2° from [10−1], 12.9 along b and 14.8 at 23° from the normal to the ab plane, with a harmonic mean of 13.1."]}, "run_times": {"this_property": ["r²SCAN single point with band energies, 9 runs (9 atoms, 405 k-points): from 10 s (bands at 128 k-points) to 23 s (bands at 857 k-points) on 16 vCPUs (AMD EPYC), summing to 2.8 min.", "BoltzTraP2, band interpolation and Boltzmann transport, 4 runs (9 atoms): from 13 s (6 bands, 352 irreducible k-points) to 52 s (6 bands, 2,570 irreducible k-points) on 4 vCPUs (AMD EPYC), summing to 98 s.", "Together these used 51 vCPU-minutes."]}}